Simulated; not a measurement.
{"formula": "SrCa8As6", "space_group": "R-3", "property": "point defect", "of": {"defect": "interstitial H"}, "method": {"name": "HSE06 supercell at one k-point, with the atoms held where r²SCAN+rVV10 left them after a search in PBEsol, and corrected for its size", "program": "VASP 6.6.1, with our DFT code for the band gap and the permittivities, and pydefect 0.10.1 for the correction", "known_error": "Hydrogen's levels were 0.09 eV from measured ones on average in eight semiconductors."}, "notes": ["Charges from +1 to −1 were calculated, in a supercell of 60 atoms whose images lie 12.0 Å apart. There, at one mean-value k-point, away from Γ, VASP relaxed eleven defect structures with PBEsol, and then, with r²SCAN+rVV10, the best at each charge that the defect held. A relaxation stops, often at its first step in the second functional, once it is predicted to gain under 4 meV more in the first or 8 meV in the second, and that gain is counted. One that runs out of steps may have up to 50 meV left. The size correction (after Kumagai and Oba) uses a static permittivity of 12.7 to 16.7 by axis.", "Only its likeliest places were calculated, so a lower one may have been missed. Only the nearest neighbours are listed, so longer bonds may be left out.", "The remaining notes are on the crystal's structure and ground state.", "The gap in r²SCAN+rVV10 is typically 20 to 30% too narrow, by our tests."], "structure": {"cell": {"a": 8.282, "c": 21.805}, "sites": [["Sr", "3a", 0, 0, 0], ["Ca", "6c", 0, 0, 0.333], ["Ca", "18f", 0.0006, 0.335, 0.7816], ["As", "18f", 0.0008, 0.3375, 0.9224]], "relaxed_in": "r²SCAN+rVV10", "starting_structure": "a calculated one from the Alexandria database"}, "values": {"host_band_gap_eV": 2.05, "stable_charges": [1, -1], "transition_levels": [{"charges": "+1/-1", "above_valence_band_eV": 0.85, "below_conduction_band_eV": 1.2}]}, "ground_state": {"method": "r²SCAN+rVV10", "program": "our DFT code", "energy_above_hull_meV_per_atom": 20, "magnetic_order": "none"}, "notes_on_the_results": {"notes": ["VASP then ran HSE06 on four of the defect's structures and on the perfect cell, with the atoms held. Those are the states that were stable in r²SCAN or might become so, and the hybrid hasn't tested any other charge. The valence-band top is the perfect cell's highest level, moved by r²SCAN's step from its k-point to the true top, and the gap of 2.0 eV is HSE06's by our DFT code.", "As the Fermi level rises through the gap, the defect's charge goes from +1 to −1. (+1/−1) lies 0.85 eV above the valence-band top and 1.20 eV below the conduction-band bottom. It takes more than one electron at once (negative U), and there the charge 0 lies 0.48 eV higher.", "Counting from the valence-band top, the study from r²SCAN+rVV10's energies, in the same gap, has (+1/−1) at 0.74 eV.", "At a charge of +1, it has 1 As at 1.57 Å. At a charge of −1, it has 3 Ca at 2.44 to 2.64 Å."]}, "run_times": {"this_property": ["Our DFT code, r²SCAN single point, 2 runs (15 atoms): 11 s (3×3×3 k-mesh) and 18 s (98 k-points) on 4 vCPUs (AMD EPYC).", "Our DFT code, r²SCAN single point with band energies, 2 runs (15 atoms, 3×3×3 k-mesh): 10 s (bands at 31 k-points) and 11 s (bands at 44 k-points) on 16 vCPUs (AMD EPYC).", "Our DFT code, r²SCAN single point with band energies (15 atoms, 3×3×3 k-mesh, bands at 7 k-points): 15 s on 4 vCPUs (AMD EPYC).", "Our DFT code, HSE06 single point with band energies (15 atoms, 3×3×3 k-mesh, bands at 4 k-points): 1.8 min on 16 vCPUs (AMD EPYC).", "Our DFT code, r²SCAN single point with band energies (15 atoms, 4×4×4 k-mesh, bands at 4 k-points): 9 s on 4 vCPUs (AMD EPYC).", "Our DFT code, r²SCAN DFPT Γ-point phonons, permittivity and Born charges with their ground state (15 atoms, 50 k-points, further k-points of its own for the field's response): 70 s on 16 vCPUs (Intel Xeon).", "pydefect, finite-size charge corrections, 19 runs: 2 to 4 s each on 4 vCPUs, summing to 47 s.", "Its runs, timed or not, include those on the perfect crystal, and the semilocal search for the defect's structures."]}}